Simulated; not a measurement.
{"formula": "Sr2PoBr2", "space_group": "P-3m1", "property": "spin–orbit splittings at the band edges", "method": {"name": "r²SCAN with spin–orbit coupling", "program": "dft", "known_error": "In our tests on 11 semiconductors with no atom heavier than tellurium, r²SCAN's split-off energies were typically 5% under the measured ones (in Carrier and Wei, arXiv:cond-mat/0403409), while its gaps are usually too narrow, and its spin splittings have had only one test against measurement (Sakano et al., arXiv:1205.3005)."}, "notes": ["The bands, and so the gap, were made self-consistent with spin–orbit coupling, with no atom moved.", "The crystal has an inversion, which with time reversal keeps every level twofold, so no band's spins are split.", "The remaining notes are on the crystal's structure and ground state.", "Nearly all the compounds of Po from which the hull is built are copies of like elements' compounds, so a missing competing phase is likelier than usual.", "Without spin–orbit coupling, the gap in r²SCAN+rVV10 of a compound of Pb, Bi or Po can be far wider than the real one, as it is in PbTe and Bi₂Te₃.", "With spin–orbit coupling a gap in r²SCAN+rVV10 is usually too narrow, so it needn't be nearer the real one than the gap without."], "caution": "The crystal's structure or ground state is in some doubt; see the notes after the results.", "structure": {"cell": {"a": 4.938, "c": 8.47}, "sites": [["Sr", "2d", "1/3", "2/3", 0.2304], ["Po", "1a", 0, 0, 0], ["Br", "2d", "1/3", "2/3", 0.6291]], "relaxed_in": "r²SCAN+rVV10", "starting_structure": "a guess, made by putting other elements into another crystal's structure, with its cell estimated from like compounds, by learned potentials and a fit to DFT's volumes"}, "values": {"r²SCAN_gap_without_the_coupling_eV": 3.13, "r²SCAN_gap_with_the_coupling_eV": 2.5, "valence_top_at": "Γ", "conduction_bottom_at": "M", "valence_spin_splitting_meV": 0, "valence_spin_splitting_coefficient_α_eV_Å": 0, "conduction_spin_splitting_meV": 0, "conduction_spin_splitting_coefficient_α_eV_Å": 0}, "ground_state": {"method": "r²SCAN+rVV10", "program": "dft", "energy_above_hull_meV_per_atom": 25, "magnetic_order": "none"}, "notes_on_the_results": {"notes": ["Without the coupling, the valence edge at Γ has three levels within 397 meV. With it, the second pair of levels there lies 369 meV lower than the first, and the third 2.21 eV lower. The closest fit to one threefold level has a split-off energy of 2.00 eV. That doesn't count as a value, since levels so far apart may be unrelated, and fit by chance.", "Without the coupling, the conduction edge isn't a threefold level that lies clear of the other bands, so it gets no split-off energy.", "The remaining notes are on the crystal's structure and ground state.", "The crystal's relaxation moved far from the starting structure.", "The crystal's strongest bonds, judged by their lengths, formed layers before its relaxation, and now form a three-dimensional network."]}, "run_times": {"this_property": ["r²SCAN single point, 2 runs (5 atoms): 6 s (75 k-points) and 15 s (243 k-points) on 4 vCPUs (Intel Xeon).", "r²SCAN single point with band energies, 2 runs (5 atoms, 75 k-points): 10 s (bands at 21 k-points) and 20 s (bands at 68 k-points) on 4 vCPUs (Intel Xeon).", "r²SCAN+SOC single point with band energies (5 atoms, 75 k-points, with a search for the band edges over many further k-points): 38 s on 16 vCPUs (Intel Xeon).", "Together these used 14 vCPU-minutes."]}}